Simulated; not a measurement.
{"formula": "PbClF", "space_group": "Pnma", "property": "refractive index and optical absorption", "method": {"name": "r²SCAN by independent particles, moved to HSE06's gap, without excitons, local fields, phonons or spin–orbit coupling", "program": "dft", "known_error": "In our tests on 54 crystals with direct gaps over 1.2 eV, it missed the refractive index measured below the gap by 3% on average, while Abbe numbers were about a quarter too high, and absorption near the edge was often only half the measured."}, "notes": ["If p, d or f levels of Pb form a band edge, spin–orbit coupling mixes them, which can brighten a weak or forbidden transition, though not one that parity forbids, and can shrink the spread between polarisations.", "The onsets share the error of HSE06's gap. In our tests on ten halides of Tl or Pb, HSE06 without spin–orbit coupling missed the measured gap by 0.3 eV on average, either way.", "In our tests on five halides of Tl or Pb, HSE06's gap with the coupling was 0.4 to 1.0 eV narrower than the measured one.", "Coordinates of k are in the reciprocal axes of the conventional cell.", "The remaining notes are on the crystal's structure and ground state.", "Without spin–orbit coupling, the gap in r²SCAN of a halide of Tl or Pb is typically about 10% too narrow.", "With spin–orbit coupling a gap in r²SCAN is usually too narrow, so it needn't be nearer the real one than the gap without."], "caution": "Some of these results are doubtful; see the notes after them.", "structure": {"cell": {"a": 7.162, "b": 4.095, "c": 8.575}, "sites": [["Pb", "4c", 0.2069, 0.25, 0.099], ["Cl", "4c", 0.4637, 0.25, 0.8239], ["F", "4c", 0.3761, 0.25, 0.4538]], "relaxed_in": "r²SCAN", "starting_structure": "a calculated one from the Alexandria database"}, "values": {"refractive_index_at_long_wavelengths": 2.04, "electronic_permittivity": 4.16, "refractive_index_at_589_nm": 2.1, "refractive_index_at_589_nm_by_polarisation": {"along a": 2.1, "along b": 2.11, "along c": 2.08}, "birefringence_at_long_wavelengths": 0.029, "birefringence_at_589_nm": 0.029, "abbe_number": 26, "onset_of_direct_absorption_at_1_per_μm_eV": 5.17, "onset_above_band_gap_eV": 0.4, "onset_of_direct_absorption_at_10_per_μm_eV": 5.44, "direct_absorption_at_589_nm_per_μm": 0, "efficiency_of_an_ideal_solar_cell_0.5_μm_thick_by_direct_absorption_percent": 0.0}, "measured": ["Measured on PbFCl (matlockite, P4/nmm): refractive index 2.1 (at 589 nm).", "Measured on PbFCl (P4/nmm): refractive index 2.145 (at 589 nm, in the basal plane).", "Measured on PbFCl (P4/nmm): refractive index 2.006 (at 589 nm, along c).", "Measured on PbFCl (matlockite, P4/nmm): refractive index 2.145 (single crystal, at 589.3 nm, in the basal plane, prism method).", "Measured on PbFCl (P4/nmm): refractive index 2.15 (single crystal, at 420 nm)."], "ground_state": {"method": "r²SCAN", "program": "dft", "energy_above_hull_meV_per_atom": 15, "magnetic_order": "none"}, "notes_on_the_results": {"notes": ["Every transition is moved up by 0.62 eV, which makes the least direct gap 5.16 eV, as in HSE06. The band gap in HSE06 is 4.78 eV, and without phonons nothing is absorbed between the two.", "The transition across r²SCAN's least direct gap, at the zone-boundary point k = (0.5, 0, 0.5), is forbidden or nearly so: its Kane energy 2|p|²/m is under 0.01 eV. The first transition at that point whose mean Kane energy is 1 eV or more lies 0.34 eV higher.", "Some polarisation reaches 1 per μm at 5.16 eV, and at 5.27 eV all of them do, a spread of 0.11 eV. By axis, it is first reached at 5.27 eV along a, 5.19 eV along b and 5.16 eV along c.", "Up to 12 eV, the mean ε₂, smoothed by 0.1 eV, has a peak of 9.0 at 6.9 eV.", "Spin–orbit coupling, which is left out, narrows the least direct gap by 0.56 eV, and may move the onsets by as much.", "The remaining notes are on the crystal's structure and ground state.", "The crystal lies 15 meV per atom above another structure of this formula, a measured one (COD 1536802) in space group P4/nmm."]}, "run_times": {"this_property": ["HSE06 single point with band energies (12 atoms, 45 k-points, bands at 9 k-points): 29 s on 16 vCPUs (Intel Xeon).", "r²SCAN single point with independent-particle optics (12 atoms, 72 k-points, 36-point k-mesh for the optics, 105 bands, k·p interpolation between the k-points): 68 s on 4 vCPUs (Intel Xeon).", "r²SCAN single point with independent-particle optics (12 atoms, 72 k-points, 1 k-point for the optics, 29 empty bands): 21 s on 4 vCPUs (Intel Xeon).", "Together these used 14 vCPU-minutes."]}}